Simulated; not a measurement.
{"material": "amorphous SiO₂/largely crystalline HfO₂ with an oxide layer of 75% W and 25% Ge", "family": "dipole layers between amorphous silica and largely crystalline hafnia", "design": {"dopant": "W", "codopant": "Ge", "share": 25}, "added_cations_1e14_per_cm2": {"Ge": 1.81, "W": 5.44}, "method": "Learned potentials made this structure. NEP89 quenched the two films, and PET-MAD relaxed them, and then, with every mass set to 25 u, melted the middle of the stack at 5000 K, held it at 3200 K for 4.5 ps, cooled it to 1400 K in 9 ps and then to 100 K, and relaxed it. r²SCAN at 500 eV (PAW, Γ point, dipole correction) then relaxed it for up to 12 steps, towards 0.12 eV/Å. Atoms tagged 0 stayed where the potentials put them, and those tagged 2 moved as one body. The undoped stacks' and crystalline oxides' values were calculated beforehand in the DFT code, with the same PAW files. A threshold shift is the vacuum step of a blank, which is the same stack with a layer of HfO₂, less this stack's.", "check_against_measurements": "This method missed its check: for six elements, differences between mean shifts were 0.32 V off, where 0.25 was allowed and predicting no change gives 0.44. That supports a large change's direction, and not its size. The other quantities are unchecked. No measured shift was compared for Ge. No measured shift was compared for W.", "limits": "There is no silicon channel, gate metal or fixed charge, and the layer was put at the interface by hand. The potentials have no explicit long-range electrostatics. PET-MAD's energies favour large dipoles more than r²SCAN's do, so it probably exaggerates differences between layers. The slab's free faces can set its gap. The melt's height is fixed by an assumed volume for each oxide, which the added thickness mostly repeats.", "note": "This is one small glass. Its step scatters from glass to glass by 0.6 to 1.2 V, depending on the layer, so only the mean of many is a prediction. A state's shares are as the DFT code divides it among the atoms, and another division would give other shares.", "zero_of_the_shifts": "The blank only adds HfO₂ to HfO₂, which should shift nothing, yet its vacuum step lies 0.26 ± 0.05 V from that of the stack with no layer, for an unknown cause. So the zero of these shifts is unsure by about that much, and those from the blank were mostly more negative than the measured ones.", "threshold_shift_of_all_cells_V": {"mean": -0.291, "standard_error": 0.09, "cells": 120, "mean_from_the_stack_with_no_layer": -0.028}, "left_out_of_the_mean_because": "the gap was under 0.2 eV", "r2SCAN": {"vacuum_step_hafnia_less_silica_eV": 1.397, "slab_gap_eV": 0.025, "highest_filled_state_shares": {"Si": 0.0, "O": 0.95, "Hf": 0.05, "Ge": 0.0, "W": 0.0}, "lowest_empty_state_shares": {"Si": 0.55, "O": 0.45, "Hf": 0.0, "Ge": 0.0, "W": 0.0}, "threshold_shift_V": -2.905, "largest_force_left_eV_per_angstrom": 0.314, "dopants": {"Ge": {"effective_coordination_number": 3.89, "oxygen_bond_angstrom": 1.751, "share_of_its_oxygens_on_Si": 0.25, "share_of_its_oxygens_on_Hf": 0.12}, "W": {"effective_coordination_number": 4.19, "oxygen_bond_angstrom": 1.818, "share_of_its_oxygens_on_Si": 0.16, "share_of_its_oxygens_on_Hf": 0.36}}, "Si_O_Si_bridges": 43, "oxygens_on_one_Si": 9, "O_O_bonds": 0}, "structure_from_the_learned_potentials": {"cell_angstrom": [10.5, 10.5, 31.0], "elements": "Si O O O O O O Si O Si O O Si O Si Si O O O O O O O Si O Si Si Si O Si O O Si O Si O O O Si Si O O O O O O Si Si O O O O O O Si Si O O O O O Si Si O O O O Si O Si O Si O Hf Hf O Hf Hf Hf O O Hf Hf O O Hf Hf O Hf O O O O O O O Hf O Hf Hf O O O Hf O O O O O O Hf O O Hf O O O Hf O O O Hf O O O Hf O Hf O O O O O O O Hf Hf O Hf Hf O O O O Ge O O O O W O O O O O O W Ge W O W O O O W O O O W O O O O O", "tags": "000101010101000101100110101010011100000101101001111000110010110010111110122221212221221211212122211112212211221111111222222112211121212112212111111111111111111111111111111111", "positions_angstrom": [[4.192, 7.309, 6.622], [10.113, 2.678, 7.298], [5.676, 0.878, 5.5], [3.315, 4.765, 11.831], [7.445, 2.252, 7.005], [3.608, 6.462, 15.52], [2.158, 2.069, 6.776], [4.737, 5.54, 11.825], [2.629, 6.923, 6.394], [0.06, 6.559, 16.449], [1.363, 6.406, 8.722], [1.089, 3.939, 12.997], [7.486, 5.762, 8.956], [6.693, 7.176, 8.843], [5.198, 10.013, 6.319], [8.478, 0.286, 10.17], [8.448, 8.192, 6.755], [7.731, 5.167, 10.402], [7.106, 6.003, 14.978], [10.499, 6.681, 6.355], [5.989, 3.708, 5.632], [4.627, 0.948, 10.964], [0.276, 4.87, 10.706], [3.377, 1.341, 7.572], [0.206, 8.858, 12.674], [1.363, 6.176, 7.095], [0.531, 10.331, 12.071], [5.959, 2.256, 6.382], [5.244, 8.571, 10.548], [1.162, 3.162, 7.458], [6.44, 9.789, 7.34], [8.706, 10.375, 14.41], [1.342, 4.919, 9.558], [9.855, 0.158, 11.002], [8.837, 1.728, 7.602], [5.156, 6.067, 6.262], [8.263, 9.516, 9.158], [6.666, 4.734, 8.002], [5.213, 7.354, 9.46], [10.341, 4.734, 12.307], [4.788, 8.552, 5.716], [5.735, 1.532, 13.244], [7.803, 3.602, 17.749], [4.737, 2.256, 7.482], [7.19, 0.315, 11.198], [1.644, 3.34, 9.014], [6.424, 5.077, 6.408], [6.041, 1.39, 11.667], [4.254, 7.32, 17.893], [0.5, 0.543, 16.172], [8.842, 4.049, 12.375], [8.926, 6.031, 8.273], [8.643, 1.626, 9.21], [3.774, 10.405, 6.988], [2.635, 3.484, 12.623], [7.383, 4.154, 11.605], [4.245, 7.67, 8.219], [7.83, 5.786, 5.907], [4.84, 5.99, 10.258], [1.404, 4.589, 6.771], [10.214, 6.251, 12.807], [0.47, 7.508, 13.526], [8.938, 6.659, 6.762], [8.978, 0.225, 6.99], [7.979, 8.468, 16.156], [2.813, 1.052, 9.069], [2.496, 2.371, 11.466], [3.011, 1.035, 10.696], [2.0, 10.396, 11.324], [5.043, 2.414, 14.483], [6.748, 2.762, 11.113], [8.029, 9.513, 7.548], [5.38, 8.17, 15.251], [9.535, 1.447, 25.074], [4.287, 9.28, 23.972], [0.788, 7.841, 25.497], [6.036, 1.445, 25.074], [4.496, 2.968, 19.945], [9.535, 6.696, 25.072], [4.306, 9.452, 21.831], [2.537, 8.164, 23.68], [7.785, 9.283, 23.976], [2.536, 6.693, 25.07], [7.79, 4.344, 21.703], [0.783, 5.401, 25.439], [0.786, 4.03, 23.971], [0.792, 3.136, 20.148], [7.781, 5.403, 25.446], [2.372, 10.426, 21.376], [9.579, 4.347, 19.895], [7.787, 2.595, 25.5], [3.922, 4.534, 17.707], [6.036, 2.916, 23.684], [1.2, 1.468, 20.929], [7.787, 7.845, 25.5], [4.285, 7.842, 25.498], [7.784, 4.033, 23.974], [1.46, 5.682, 16.495], [9.498, 5.776, 21.404], [5.884, 0.347, 21.434], [8.401, 9.551, 18.642], [2.536, 2.913, 23.679], [4.284, 2.592, 25.498], [4.5, 8.353, 19.681], [7.781, 0.154, 25.448], [9.524, 0.194, 23.489], [5.809, 1.869, 18.478], [9.086, 1.615, 19.563], [0.788, 2.592, 25.498], [2.531, 0.189, 23.488], [2.595, 5.504, 21.365], [0.182, 7.555, 17.691], [6.003, 4.433, 19.734], [7.948, 4.092, 15.953], [2.153, 6.324, 19.033], [4.055, 1.35, 21.0], [6.237, 7.164, 19.802], [0.786, 9.28, 23.972], [9.535, 8.168, 23.684], [6.031, 0.193, 23.488], [0.783, 0.151, 25.441], [4.286, 4.031, 23.971], [2.532, 5.439, 23.487], [7.588, 9.644, 21.848], [4.388, 4.242, 21.811], [6.036, 6.693, 25.073], [6.03, 5.442, 23.486], [6.037, 5.712, 21.325], [0.859, 9.297, 21.858], [0.756, 4.24, 21.877], [4.286, 0.15, 25.444], [0.017, 7.515, 15.055], [6.037, 8.166, 23.685], [7.744, 6.843, 21.764], [9.524, 5.443, 23.487], [7.736, 3.324, 19.79], [7.712, 8.41, 20.323], [9.536, 2.918, 23.684], [2.536, 1.444, 25.071], [0.815, 7.956, 19.59], [4.286, 5.4, 25.443], [9.429, 7.394, 20.048], [6.525, 2.113, 20.851], [4.14, 6.744, 21.06], [7.619, 9.976, 17.185], [9.211, 2.731, 15.03], [2.581, 8.947, 19.921], [4.33, 1.511, 15.639], [6.192, 3.359, 15.077], [7.008, 7.735, 14.839], [0.473, 10.027, 18.92], [3.682, 3.129, 13.784], [6.148, 0.004, 16.576], [4.225, 9.308, 13.26], [2.61, 3.938, 20.026], [6.013, 9.684, 19.798], [3.08, 6.004, 17.47], [5.363, 8.467, 12.276], [9.886, 1.04, 14.881], [4.091, 9.946, 18.065], [4.581, 1.02, 17.468], [4.656, 6.871, 12.743], [8.735, 0.848, 16.845], [0.941, 6.655, 21.239], [3.434, 7.954, 14.53], [3.356, 2.002, 18.339], [0.458, 0.921, 13.306], [2.601, 9.025, 15.523], [10.077, 0.877, 18.252], [2.086, 7.296, 13.409], [6.979, 8.297, 13.024], [0.628, 2.305, 18.166], [6.092, 4.824, 12.353], [9.35, 5.51, 16.265]]}, "structure_after_r2SCAN": {"cell_angstrom": [10.5, 10.5, 31.0], "elements": "Si O O O O O O Si O Si O O Si O Si Si O O O O O O O Si O Si Si Si O Si O O Si O Si O O O Si Si O O O O O O Si Si O O O O O O Si Si O O O O O Si Si O O O O Si O Si O Si O Hf Hf O Hf Hf Hf O O Hf Hf O O Hf Hf O Hf O O O O O O O Hf O Hf Hf O O O Hf O O O O O O Hf O O Hf O O O Hf O O O Hf O O O Hf O Hf O O O O O O O Hf Hf O Hf Hf O O O O Ge O O O O W O O O O O O W Ge W O W O O O W O O O W O O O O O", "tags": "000101010101000101100110101010011100000101101001111000110010110010111110122221212221221211212122211112212211221111111222222112211121212112212111111111111111111111111111111111", "positions_angstrom": [[4.192, 7.309, 6.622], [10.113, 2.678, 7.298], [5.676, 0.878, 5.5], [3.234, 4.867, 11.79], [7.445, 2.252, 7.005], [3.802, 6.449, 15.393], [2.158, 2.069, 6.776], [4.698, 5.586, 11.796], [2.629, 6.923, 6.394], [0.008, 6.581, 16.304], [1.363, 6.406, 8.722], [1.053, 3.891, 12.956], [7.486, 5.762, 8.956], [6.693, 7.176, 8.843], [5.198, 10.013, 6.319], [8.471, 0.288, 10.158], [8.448, 8.192, 6.755], [7.724, 5.2, 10.41], [7.529, 6.389, 14.589], [10.499, 6.681, 6.355], [5.989, 3.708, 5.632], [4.632, 0.979, 10.927], [0.224, 4.817, 10.661], [3.377, 1.341, 7.572], [0.233, 8.771, 12.517], [1.363, 6.176, 7.095], [0.494, 10.279, 12.017], [5.959, 2.256, 6.382], [5.168, 8.605, 10.478], [1.162, 3.162, 7.458], [6.44, 9.789, 7.34], [8.519, 9.838, 14.415], [1.394, 4.922, 9.608], [9.873, 0.125, 10.912], [8.837, 1.728, 7.602], [5.156, 6.067, 6.262], [8.263, 9.516, 9.158], [6.666, 4.734, 8.002], [5.213, 7.354, 9.46], [10.317, 4.71, 12.272], [4.788, 8.552, 5.716], [5.756, 1.617, 13.192], [7.77, 3.463, 17.546], [4.737, 2.256, 7.482], [7.194, 0.38, 11.169], [1.644, 3.34, 9.014], [6.424, 5.077, 6.408], [6.041, 1.45, 11.62], [4.199, 7.34, 17.755], [0.392, 0.326, 15.991], [8.797, 4.071, 12.388], [8.926, 6.031, 8.273], [8.643, 1.626, 9.21], [3.774, 10.405, 6.988], [2.616, 3.55, 12.576], [7.344, 4.19, 11.605], [4.245, 7.67, 8.219], [7.83, 5.786, 5.907], [4.842, 5.973, 10.213], [1.404, 4.589, 6.771], [10.292, 6.223, 12.758], [0.496, 7.496, 13.478], [8.938, 6.659, 6.762], [8.978, 0.225, 6.99], [7.76, 8.404, 16.435], [2.813, 1.052, 9.069], [2.54, 2.443, 11.407], [3.012, 1.069, 10.698], [1.98, 10.468, 11.343], [5.035, 2.516, 14.402], [6.735, 2.812, 11.037], [8.029, 9.513, 7.548], [5.554, 8.252, 14.961], [9.38, 1.349, 24.869], [4.132, 9.182, 23.768], [0.633, 7.743, 25.293], [5.881, 1.347, 24.87], [4.278, 2.967, 19.754], [9.38, 6.598, 24.868], [4.198, 9.379, 21.59], [2.382, 8.066, 23.476], [7.63, 9.185, 23.771], [2.381, 6.595, 24.865], [7.654, 4.285, 21.508], [0.628, 5.303, 25.235], [0.631, 3.932, 23.767], [0.587, 3.076, 19.934], [7.626, 5.305, 25.242], [2.274, 10.395, 21.183], [9.424, 4.356, 19.672], [7.632, 2.497, 25.295], [3.828, 4.525, 17.566], [5.881, 2.818, 23.48], [1.157, 1.451, 20.733], [7.632, 7.747, 25.296], [4.13, 7.744, 25.294], [7.63, 3.935, 23.77], [1.484, 5.86, 16.21], [9.364, 5.714, 21.225], [5.791, 0.29, 21.237], [8.349, 9.76, 18.734], [2.381, 2.815, 23.474], [4.129, 2.494, 25.294], [4.388, 8.321, 19.571], [7.626, 0.056, 25.244], [9.369, 0.096, 23.284], [5.614, 1.881, 18.362], [9.104, 1.662, 19.589], [0.633, 2.494, 25.293], [2.376, 0.091, 23.283], [2.446, 5.426, 21.183], [0.045, 7.54, 17.567], [5.862, 4.359, 19.558], [7.992, 4.034, 15.81], [2.055, 6.311, 18.824], [3.968, 1.3, 20.778], [6.101, 7.101, 19.662], [0.632, 9.182, 23.767], [9.38, 8.07, 23.48], [5.876, 0.095, 23.284], [0.628, 0.053, 25.237], [4.131, 3.933, 23.767], [2.378, 5.341, 23.282], [7.447, 9.564, 21.681], [4.221, 4.158, 21.59], [5.881, 6.595, 24.869], [5.875, 5.344, 23.282], [5.888, 5.652, 21.154], [0.702, 9.25, 21.599], [0.584, 4.166, 21.659], [4.131, 0.052, 25.239], [-0.151, 7.582, 14.944], [5.882, 8.068, 23.48], [7.603, 6.77, 21.612], [9.369, 5.345, 23.283], [7.594, 3.29, 19.65], [7.598, 8.316, 20.2], [9.381, 2.82, 23.48], [2.381, 1.346, 24.867], [0.699, 7.923, 19.475], [4.131, 5.302, 25.238], [9.304, 7.344, 19.891], [6.547, 1.996, 20.702], [3.995, 6.67, 20.904], [7.364, 9.921, 17.318], [9.037, 2.436, 14.928], [2.463, 8.892, 19.752], [4.292, 1.581, 15.49], [6.174, 3.503, 14.953], [7.287, 8.1, 14.676], [0.394, 10.003, 18.814], [3.703, 3.244, 13.698], [6.029, 0.04, 16.503], [4.153, 9.351, 13.147], [2.406, 3.905, 19.796], [5.945, 9.624, 19.561], [3.044, 6.031, 17.308], [5.361, 8.541, 12.212], [9.631, 0.714, 14.872], [3.952, 9.976, 17.976], [4.405, 1.036, 17.328], [4.654, 6.933, 12.661], [8.61, 0.659, 16.734], [0.82, 6.601, 21.07], [3.562, 7.989, 14.504], [3.144, 2.02, 18.126], [0.194, 0.756, 13.292], [2.765, 8.985, 15.608], [9.875, 0.789, 18.216], [2.105, 7.345, 13.49], [7.004, 8.52, 12.758], [0.43, 2.197, 17.928], [6.024, 4.819, 12.323], [9.413, 5.401, 16.126]]}, "run_times": ["melt and quench of 2 cells with the learned potential PET-MAD, 64 runs (174 atoms): 2,269 to 6,109 s each on 4 vCPUs (AMD EPYC, Intel Xeon).", "r²SCAN relaxation, 127 runs (174 atoms): 127 to 1,361 s each on 16 vCPUs (AMD EPYC, Intel Xeon).", "HSE06 single point, 4 runs (174 atoms): 421 to 807 s each on 16 vCPUs (AMD EPYC, Intel Xeon)."]}